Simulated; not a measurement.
{"formula": "TbNiB4", "space_group": "I4/mmm", "property": "plasma frequency and Fermi velocity", "method": {"name": "r²SCAN", "program": "Our DFT code and BoltzTraP2 26.3.1", "known_error": "In our tests on 28 metals, its plasma frequencies missed the measured ones by 13% in the median and were mostly too high, most of all in the magnets Fe and FeSn, at 1.7 and 2.6 times the measured."}, "notes": ["BoltzTraP2 interpolated the bands from 212 irreducible k-points. The sums over the Fermi surface are at 300 K, without spin–orbit coupling. The plasma frequency is Drude's, unscreened. All electrons are taken to have one mean free path λ, which isn't calculated. Correlations that make electrons heavier are left out.", "The remaining notes are on the crystal's structure and ground state.", "Tb is calculated as trivalent, with its 4f electrons held in the core, so their moment and levels are left out. Its PAW file is pslibrary's, regenerated with an added f projector that was set by agreement with VASP."], "structure": {"cell": {"a": 7.521, "c": 8.512}, "sites": [["Tb", "4d", 0, 0.5, 0.25], ["Tb", "4e", 0, 0, 0.2958], ["Ni", "8i", 0.2273, 0, 0], ["B", "16l", 0.2236, 0.388, 0], ["B", "16m", 0.2331, 0.2331, 0.1524]], "relaxed_in": "r²SCAN", "starting_structure": "a calculated one from the Materials Project"}, "values": {"plasma_frequency_eV": 2.84, "rms_fermi_velocity_1e5_m_per_s": 3.31, "resistivity_times_mean_free_path_1e-16_ohm_m2": 22.3, "lowest_plasma_frequency_eV": 2.8, "highest_plasma_frequency_eV": 2.9, "resistivity_times_mean_free_path_along_best_axis_1e-16_ohm_m2": 21.4, "resistivity_times_mean_free_path_along_worst_axis_1e-16_ohm_m2": 22.8}, "ground_state": {"method": "r²SCAN", "program": "our DFT code", "energy_above_hull_meV_per_atom": 0, "magnetic_order_without_4f_moments": "none"}, "notes_on_the_results": {"notes": ["The plasma frequency is 2.80 eV in the ab plane and 2.90 along c, with a root mean square of 2.84. On their own k-mesh, these sums have 0.28 states per eV and atom at the Fermi level.", "The resistivity times λ is 22.8 × 10⁻¹⁶ Ω m² in the ab plane and 21.4 along c, with a harmonic mean of 22.3."]}, "run_times": {"this_property": ["Our DFT code, r²SCAN single point with band energies, 5 runs (24 atoms, 192 k-points): from 9 s (bands at 40 k-points) to 25 s (bands at 320 k-points) on 16 vCPUs (AMD EPYC), summing to 94 s.", "BoltzTraP2, band interpolation and Boltzmann transport, 3 runs (24 atoms, 6 bands): from 3 s (102 irreducible k-points) to 6 s (212 irreducible k-points) on 4 vCPUs (Intel Xeon), summing to 13 s.", "Together these used 26 vCPU-minutes."]}}